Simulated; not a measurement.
{"formula": "Mn2SnCl6", "space_group": "P-31m", "property": "effective masses", "method": {"name": "r²SCAN+U+rVV10 without spin–orbit coupling or phonons, as the bare bands' conductivity masses, averaged over each edge's carriers at 300 K", "program": "The DFT code and BoltzTraP2 26.3.1", "known_error": "We have no test on magnets, whose masses depend strongly on the functional and the U."}, "notes": ["A carrier's mass is the harmonic mean over directions.", "The distance to the next band is the least at one k-point, among the states within 0.1 eV of the edge.", "Spin–orbit coupling on its heavy atoms can change the masses markedly.", "The moments are held in their order, which a real crystal may have lost at 300 K. Another order, even of nearly the same energy, can halve or double a heavy mass.", "These masses can depend strongly on the U, and with the same U two codes differed by a quarter in one of our tests. Real carriers in such a crystal may hop as small polarons, which are left out.", "The remaining notes are on the crystal's structure and ground state.", "In our tests on five chlorides and bromides, the gap in r²SCAN with a U was up to 1.5 eV too narrow.", "With spin–orbit coupling a gap in r²SCAN+U+rVV10 is usually too narrow, so it needn't be nearer the real one than the gap without.", "r²SCAN+U+rVV10 can choose the wrong magnetic order, or give one to a crystal that really has none."], "structure": {"cell": {"a": 6.511, "c": 6.088}, "sites": [["Mn", "2c", "1/3", "2/3", 0], ["Sn", "1b", 0, 0, 0.5], ["Cl", "6k", 0.3598, 0, 0.2351]], "relaxed_in": "r²SCAN+U+rVV10 (U = 1.7 eV on Mn)", "starting_structure": "a calculated one from the Alexandria database"}, "values": {"electron_mass_mₑ": 1.4, "electron_masses_by_direction_mₑ": {"in the ab plane": 1.7, "along c": 1.1}, "electron_density_of_states_mass_mₑ": 5.1, "effective_density_of_conduction_states_at_300_K_per_cm3": 2.9e+20, "distance_to_the_next_conduction_band_of_its_spin_eV": 0.0, "hole_mass_mₑ": 1.4, "hole_masses_by_direction_mₑ": {"in the ab plane": 1.8, "along c": 1.0}, "hole_density_of_states_mass_mₑ": 2.1, "effective_density_of_valence_states_at_300_K_per_cm3": 7.9e+19, "distance_to_the_next_valence_band_of_its_spin_eV": 0.36}, "ground_state": {"method": "r²SCAN+U+rVV10", "program": "dft", "energy_above_hull_meV_per_atom": 22, "magnetic_order": "antiferromagnetic"}, "notes_on_the_results": {"notes": ["The magnetic cell is twice as large as the crystal's primitive cell. That folds the bands, so the next band can be the same one, brought from another wavevector."]}, "run_times": {"this_property": ["r²SCAN+U+rVV10 single point with band energies, 7 runs (18 atoms, 108 k-points, spin-polarised): from 9 s (bands at 1 k-point) to 2.4 min (bands at 260 k-points) on 16 vCPUs, summing to 5.3 min.", "BoltzTraP2, band interpolation and Boltzmann transport (18 atoms, 16 bands, 409 irreducible k-points): 17 s on 4 vCPUs (AMD EPYC).", "Together these used 86 vCPU-minutes."]}}